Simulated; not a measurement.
{"series": "XPS lines: the O vacancy in a stack of HfO₂/SiO₂ on Si(001), by its depth at interface 2, the first interface of SiO₂ with HfO₂", "what_changes": "its depth. The atom with the hole differs too, as each member says", "about": "These values are gathered from the members' own records, and the series may have further members that aren't given here. A pair of members is compared in the methods that have both. The methods disagree on it if two put it in opposite orders, each by more than any stated margin, and it's otherwise too close to tell if one is within that margin. Signs are counted likewise. A percentage is null where the mean size is within the margin. Agreement between methods doesn't show that they're right.", "quantities": [{"quantity": "the change that the defect makes in an atom's O 1s binding energy, in eV, with the defect in charge 0", "methods_and_checks": ["XPS binding energies by ΔSCF in VASP 6.6.1, with plane waves to 420 eV and PAW potentials, in the screened hybrid HSE06, the meta-GGA r²SCAN and the GGA PBEsol, each self-consistent. A binding energy is the total energy with one core electron taken from one atom, less the ground state's, with the atoms held. The valence electrons relax about the hole. The hole is spherical and has no spin, and the other core electrons are frozen, so there are no multiplets, spin–orbit splittings, satellites or widths. The structures were relaxed beforehand in our DFT code's HSE06. The runs have the one k-point (¼, ¼, ¼). The electron leaves the cell, and the hole's periodic images are removed by this study's own solution of Komsa and Pasquarello's model, with the layers' calculated optical permittivities. That leaves a lone hole at its nearest interface, with the thick layer on each side going on for ever, and with any layer of under 8.5 Å between them as it is. No layer has free carriers. The defect has the lowest form that a search found near its site, from starts that were built by rule or proposed by learned potentials. It's named as it was built, and its bonds show what it became. Only a few of the added and near atoms have a hole. Most near ones were picked for a bond to an added atom or for the largest change of their potential in our DFT code, so they aren't typical. Each charge has the spin that a search for lower electronic states found in our DFT code, and keeps it with the hole. Of the charges that stayed at the defect, those given are up to three that HSE06 has lowest as the Fermi level crosses the gap of Si, with the one at its top, and the neutral one of a bare O vacancy. None under −4 was tried, and those over +4 only for some impurities and added protons. The defect's own images are removed by that model too, with static permittivities, and its cell is lined up with the clean stack at the far atoms. Each binding energy is calculated as a difference from the same line in a gas, and put on an absolute scale by the measured O 1s at 539.9 eV in H₂O (as given in Huang, J. Chem. Theory Comput., 20, 7990, 2024). A shift uses no measured value. The valence edge of Si is its bulk's, at the layer's middle in the clean stack, in each functional's own bands, and a crystal's includes spin–orbit coupling. Its distance from this cell's last filled level is our DFT code's, with r²SCAN's for PBEsol. A measurement from the Fermi level is higher by that level's height over the edge. Against measurements, this study's HSE06 values (r²SCAN's at metals) were off on average by 0.32 eV (28.4%) in 55 shifts of atoms at interfaces or defects (with the right sign in 50 of the 51 of 0.3 eV or more), 0.33 eV (12.1%) in 16 shifts between layers (with the right sign in 16 of the 16 of 0.3 eV or more) and 0.42 eV (42% of a typical shift of 1 eV) in 38 lines counted from another element's or from a metal's Fermi level. Our marks are 25% with nine right signs in ten for each of the first two groups, and 0.5 eV for the third. By those, the first misses. Without GeO₂'s values, whose miss led us to change Ge's PAW file, the first group was 0.29 eV (26.6%) off, and the first misses. 49 more measured values have no calculated one. A measured peak's assignment to a bonding is itself often inferred, and some were measured on another shell, as Ga's and Ge's 3d. Of the shifts in the first two groups, O's 12 were 0.50 eV (32.1%) off. As a test of the frozen core, HSE06's shifts between gas molecules were set against all-electron ΔSCF in PySCF: O 1s was, on average over 15 shifts, 0.02 eV (1%) off. Each value is one atom's, in one small model, and atoms of one bonding differ by a few tenths of an eV in a glass. The core is frozen but for the hole."], "members": [{"member": "a vacancy of O (built at O169), 2.7 Å into the amorphous SiO₂ from interface 2: O127, 2.7 Å from the defect's centre, with bonds to two Si"}, {"member": "a vacancy of O (built at O156), 2.1 Å into the amorphous SiO₂ from interface 2: O259, 2.5 Å from the defect's centre, with bonds to two Hf and one Si", "PBEsol": -0.25}, {"member": "a vacancy of O (built at O262), 1.6 Å into the amorphous SiO₂ from interface 2: O163, 2.5 Å from the defect's centre, with bonds to two Si and one Hf", "HSE06": 2.01, "r²SCAN": 1.99, "PBEsol": 1.89}, {"member": "a vacancy of O (built at O190), 0.9 Å into the amorphous SiO₂ from interface 2: O264, 5.9 Å from the defect's centre, with bonds to one Hf and one Si", "note": "With the defect in charge 0, some of its carriers may lie in one of the stack's own traps, and not on the defect; Si282 lies 1.4 Å from its own site in the clean stack; 12 bonds beyond the defect's own atoms have formed or broken, so the changes include a rearrangement of the stack. ", "HSE06": 0.08, "r²SCAN": 0.09, "PBEsol": 0.09}, {"member": "a vacancy of O (built at O139), 0.5 Å into the amorphous SiO₂ from interface 2: O164, 4.7 Å from the defect's centre, with bonds to two Hf and one Si", "HSE06": 1.16, "r²SCAN": 1.11, "PBEsol": 1.07}, {"member": "a vacancy of O (built at O139), 0.5 Å into the amorphous SiO₂ from interface 2: O252, 2.0 Å from the defect's centre, with bonds to two Hf and one Si", "HSE06": 0.43, "r²SCAN": 0.43, "PBEsol": 0.43}, {"member": "a vacancy of O (built at O173), 0.1 Å into the amorphous SiO₂ from interface 2: O183, 5.2 Å from the defect's centre, with bonds to three Hf", "HSE06": 0.03, "r²SCAN": 0.03, "PBEsol": 0.03}, {"member": "a vacancy of O (built at O173), 0.1 Å into the amorphous SiO₂ from interface 2: O264, 2.3 Å from the defect's centre, with bonds to one Hf and one Si"}, {"member": "a vacancy of O (built at O249), 0.1 Å into the amorphous HfO₂ from interface 2: O163, 1.7 Å from the defect's centre, with bonds to two Hf and one Si", "note": "With the defect in charge 0, O163 lies 1.4 Å from its own site in the clean stack; 4 bonds beyond the defect's own atoms have formed or broken, so the changes include a rearrangement of the stack.", "r²SCAN": 0.3}, {"member": "a vacancy of O (built at O249), 0.1 Å into the amorphous HfO₂ from interface 2: O262, 4.9 Å from the defect's centre, with bonds to two Si", "note": "With the defect in charge 0, O163 lies 1.4 Å from its own site in the clean stack; 4 bonds beyond the defect's own atoms have formed or broken, so the changes include a rearrangement of the stack.", "HSE06": -0.04, "r²SCAN": -0.04, "PBEsol": -0.03}, {"member": "a vacancy of O (built at O183), 1.1 Å into the amorphous HfO₂ from interface 2: O234, 2.5 Å from the defect's centre, with bonds to three Hf", "HSE06": -0.01, "r²SCAN": 0.02, "PBEsol": 0.04}, {"member": "a vacancy of O (built at O215), 1.6 Å into the amorphous HfO₂ from interface 2: O263, 1.4 Å from the defect's centre, with bonds to three Hf", "note": "With the defect in charge 0, the defect has rebonded, and left the site at which it was built; O286 lies 1.4 Å from its own site in the clean stack; O263 lies 1.3 Å from its own site in the clean stack.", "HSE06": 0.03, "r²SCAN": 0.05, "PBEsol": 0.05}, {"member": "a vacancy of O (built at O215), 1.6 Å into the amorphous HfO₂ from interface 2: O273, 2.5 Å from the defect's centre, with bonds to three Hf", "note": "With the defect in charge 0, the defect has rebonded, and left the site at which it was built; O286 lies 1.4 Å from its own site in the clean stack; O263 lies 1.3 Å from its own site in the clean stack.", "HSE06": -0.8, "r²SCAN": -0.78, "PBEsol": -0.73}, {"member": "a vacancy of O (built at O215), 1.6 Å into the amorphous HfO₂ from interface 2: O286, 1.6 Å from the defect's centre, with bonds to three Hf", "note": "With the defect in charge 0, the defect has rebonded, and left the site at which it was built; O286 lies 1.4 Å from its own site in the clean stack; O263 lies 1.3 Å from its own site in the clean stack.", "HSE06": -0.68, "r²SCAN": -0.64, "PBEsol": -0.56}, {"member": "a vacancy of O (built at O284), 2.7 Å into the amorphous HfO₂ from interface 2: O179, 4.8 Å from the defect's centre, with bonds to three Hf", "HSE06": -0.03, "r²SCAN": -0.03}, {"member": "a vacancy of O (built at O284), 2.7 Å into the amorphous HfO₂ from interface 2: O234, 2.5 Å from the defect's centre, with bonds to three Hf", "HSE06": -0.01, "r²SCAN": 0.0, "PBEsol": 0.03}, {"member": "a vacancy of O (built at O284), 2.7 Å into the amorphous HfO₂ from interface 2: O264, 2.5 Å from the defect's centre, with bonds to one Hf and one Si", "HSE06": 0.03, "r²SCAN": 0.04, "PBEsol": 0.07}, {"member": "a vacancy of O (built at O234), 3.5 Å into the amorphous HfO₂ from interface 2: O218, 2.8 Å from the defect's centre, with bonds to three Hf", "HSE06": -0.1, "r²SCAN": -0.08, "PBEsol": -0.07}, {"member": "a vacancy of O (built at O234), 3.5 Å into the amorphous HfO₂ from interface 2: O238, 2.5 Å from the defect's centre, with bonds to three Hf", "HSE06": 0.05, "r²SCAN": 0.05, "PBEsol": 0.07}, {"member": "a vacancy of O (built at O234), 3.5 Å into the amorphous HfO₂ from interface 2: O264, 4.0 Å from the defect's centre, with bonds to one Hf and one Si", "HSE06": -0.04, "r²SCAN": -0.04, "PBEsol": -0.03}, {"member": "a vacancy of O (built at O270), 4.5 Å into the amorphous HfO₂ from interface 2: O125, 2.8 Å from the defect's centre, with bonds to three Hf", "HSE06": -0.05, "r²SCAN": -0.04, "PBEsol": -0.01}, {"member": "a vacancy of O (built at O270), 4.5 Å into the amorphous HfO₂ from interface 2: O261, 2.2 Å from the defect's centre, with bonds to three Hf", "HSE06": -0.07, "r²SCAN": -0.08, "PBEsol": -0.09}, {"member": "a vacancy of O (built at O270), 4.5 Å into the amorphous HfO₂ from interface 2: O273, 5.2 Å from the defect's centre, with bonds to four Hf", "HSE06": 0.06, "r²SCAN": 0.08, "PBEsol": 0.06}]}, {"quantity": "the change that the defect makes in an atom's Si 2p binding energy, in eV, with the defect in charge 0", "methods_and_checks": ["XPS binding energies by ΔSCF in VASP 6.6.1, with plane waves to 420 eV and PAW potentials, in the screened hybrid HSE06, the meta-GGA r²SCAN and the GGA PBEsol, each self-consistent. A binding energy is the total energy with one core electron taken from one atom, less the ground state's, with the atoms held. The valence electrons relax about the hole. The hole is spherical and has no spin, and the other core electrons are frozen, so there are no multiplets, spin–orbit splittings, satellites or widths. The structures were relaxed beforehand in our DFT code's HSE06. The runs have the one k-point (¼, ¼, ¼). The electron leaves the cell, and the hole's periodic images are removed by this study's own solution of Komsa and Pasquarello's model, with the layers' calculated optical permittivities. That leaves a lone hole at its nearest interface, with the thick layer on each side going on for ever, and with any layer of under 8.5 Å between them as it is. No layer has free carriers. The defect has the lowest form that a search found near its site, from starts that were built by rule or proposed by learned potentials. It's named as it was built, and its bonds show what it became. Only a few of the added and near atoms have a hole. Most near ones were picked for a bond to an added atom or for the largest change of their potential in our DFT code, so they aren't typical. Each charge has the spin that a search for lower electronic states found in our DFT code, and keeps it with the hole. Of the charges that stayed at the defect, those given are up to three that HSE06 has lowest as the Fermi level crosses the gap of Si, with the one at its top, and the neutral one of a bare O vacancy. None under −4 was tried, and those over +4 only for some impurities and added protons. The defect's own images are removed by that model too, with static permittivities, and its cell is lined up with the clean stack at the far atoms. Each binding energy is calculated as a difference from the same line in a gas, and put on an absolute scale by the measured Si 2p at 107.3 eV in SiH₄ (as given in Ozaki, arXiv:1607.05544, 2016). A shift uses no measured value. The valence edge of Si is its bulk's, at the layer's middle in the clean stack, in each functional's own bands, and a crystal's includes spin–orbit coupling. Its distance from this cell's last filled level is our DFT code's, with r²SCAN's for PBEsol. A measurement from the Fermi level is higher by that level's height over the edge. Against measurements, this study's HSE06 values (r²SCAN's at metals) were off on average by 0.32 eV (28.4%) in 55 shifts of atoms at interfaces or defects (with the right sign in 50 of the 51 of 0.3 eV or more), 0.33 eV (12.1%) in 16 shifts between layers (with the right sign in 16 of the 16 of 0.3 eV or more) and 0.42 eV (42% of a typical shift of 1 eV) in 38 lines counted from another element's or from a metal's Fermi level. Our marks are 25% with nine right signs in ten for each of the first two groups, and 0.5 eV for the third. By those, the first misses. Without GeO₂'s values, whose miss led us to change Ge's PAW file, the first group was 0.29 eV (26.6%) off, and the first misses. 49 more measured values have no calculated one. A measured peak's assignment to a bonding is itself often inferred, and some were measured on another shell, as Ga's and Ge's 3d. Of the shifts in the first two groups, Si's 36 were 0.20 eV (10.8%) off. As a test of the frozen core, HSE06's shifts between gas molecules were set against all-electron ΔSCF in PySCF: Si 2p was, on average over 5 shifts, 0.26 eV (12%) too large. Each value is one atom's, in one small model, and atoms of one bonding differ by a few tenths of an eV in a glass. The core is frozen but for the hole."], "members": [{"member": "a vacancy of O (built at O169), 2.7 Å into the amorphous SiO₂ from interface 2: Si160, 1.3 Å from the defect's centre, with bonds to three O and one Si", "HSE06": -0.58, "r²SCAN": -0.64, "PBEsol": -0.56}, {"member": "a vacancy of O (built at O169), 2.7 Å into the amorphous SiO₂ from interface 2: Si282, 1.4 Å from the defect's centre, with bonds to three O and one Si", "HSE06": -0.68, "r²SCAN": -0.72, "PBEsol": -0.63}, {"member": "a vacancy of O (built at O156), 2.1 Å into the amorphous SiO₂ from interface 2: Si189, 1.3 Å from the defect's centre, with bonds to three O and one Si", "HSE06": -0.67, "r²SCAN": -0.72}, {"member": "a vacancy of O (built at O156), 2.1 Å into the amorphous SiO₂ from interface 2: Si254, 1.3 Å from the defect's centre, with bonds to three O and one Si", "HSE06": -0.59, "r²SCAN": -0.64, "PBEsol": -0.56}, {"member": "a vacancy of O (built at O262), 1.6 Å into the amorphous SiO₂ from interface 2: Si138, 1.3 Å from the defect's centre, with bonds to three O and one Si", "HSE06": -0.39, "r²SCAN": -0.46, "PBEsol": -0.38}, {"member": "a vacancy of O (built at O262), 1.6 Å into the amorphous SiO₂ from interface 2: Si189, 1.1 Å from the defect's centre, with bonds to three O and one Si", "HSE06": -0.38, "r²SCAN": -0.43}, {"member": "a vacancy of O (built at O190), 0.9 Å into the amorphous SiO₂ from interface 2: Si282, 3.0 Å from the defect's centre, with bonds to four O", "note": "With the defect in charge 0, some of its carriers may lie in one of the stack's own traps, and not on the defect; Si282 lies 1.4 Å from its own site in the clean stack; 12 bonds beyond the defect's own atoms have formed or broken, so the changes include a rearrangement of the stack. Going by the potential at this atom in our DFT code's HSE06, a cell of twice the area would add +0.13 eV to its line."}, {"member": "a vacancy of O (built at O139), 0.5 Å into the amorphous SiO₂ from interface 2: Si282, 1.5 Å from the defect's centre, with bonds to three O and one Hf", "HSE06": -1.93, "r²SCAN": -1.96, "PBEsol": -1.76}, {"member": "a vacancy of O (built at O173), 0.1 Å into the amorphous SiO₂ from interface 2: Si135, 1.2 Å from the defect's centre, with bonds to three O and one Hf", "HSE06": -1.0, "r²SCAN": -1.06, "PBEsol": -0.9}, {"member": "a vacancy of O (built at O249), 0.1 Å into the amorphous HfO₂ from interface 2: Si269, 1.3 Å from the defect's centre, with bonds to three O and one Hf", "note": "With the defect in charge 0, O163 lies 1.4 Å from its own site in the clean stack; 4 bonds beyond the defect's own atoms have formed or broken, so the changes include a rearrangement of the stack.", "PBEsol": -0.8}]}, {"quantity": "the change that the defect makes in an atom's Hf 4f binding energy, in eV, with the defect in charge 0", "methods_and_checks": ["XPS binding energies by ΔSCF in VASP 6.6.1, with plane waves to 420 eV and PAW potentials, in the screened hybrid HSE06, the meta-GGA r²SCAN and the GGA PBEsol, each self-consistent. A binding energy is the total energy with one core electron taken from one atom, less the ground state's, with the atoms held. The valence electrons relax about the hole. The hole is spherical and has no spin, and the other core electrons are frozen, so there are no multiplets, spin–orbit splittings, satellites or widths. The structures were relaxed beforehand in our DFT code's HSE06. The runs have the one k-point (¼, ¼, ¼). The electron leaves the cell, and the hole's periodic images are removed by this study's own solution of Komsa and Pasquarello's model, with the layers' calculated optical permittivities. That leaves a lone hole at its nearest interface, with the thick layer on each side going on for ever, and with any layer of under 8.5 Å between them as it is. No layer has free carriers. The defect has the lowest form that a search found near its site, from starts that were built by rule or proposed by learned potentials. It's named as it was built, and its bonds show what it became. Only a few of the added and near atoms have a hole. Most near ones were picked for a bond to an added atom or for the largest change of their potential in our DFT code, so they aren't typical. Each charge has the spin that a search for lower electronic states found in our DFT code, and keeps it with the hole. Of the charges that stayed at the defect, those given are up to three that HSE06 has lowest as the Fermi level crosses the gap of Si, with the one at its top, and the neutral one of a bare O vacancy. None under −4 was tried, and those over +4 only for some impurities and added protons. The defect's own images are removed by that model too, with static permittivities, and its cell is lined up with the clean stack at the far atoms. Each binding energy is calculated as a difference from the same line in a gas. A shift uses no measured value. The valence edge of Si is its bulk's, at the layer's middle in the clean stack, in each functional's own bands, and a crystal's includes spin–orbit coupling. Its distance from this cell's last filled level is our DFT code's, with r²SCAN's for PBEsol. A measurement from the Fermi level is higher by that level's height over the edge. Against measurements, this study's HSE06 values (r²SCAN's at metals) were off on average by 0.32 eV (28.4%) in 55 shifts of atoms at interfaces or defects (with the right sign in 50 of the 51 of 0.3 eV or more), 0.33 eV (12.1%) in 16 shifts between layers (with the right sign in 16 of the 16 of 0.3 eV or more) and 0.42 eV (42% of a typical shift of 1 eV) in 38 lines counted from another element's or from a metal's Fermi level. Our marks are 25% with nine right signs in ten for each of the first two groups, and 0.5 eV for the third. By those, the first misses. Without GeO₂'s values, whose miss led us to change Ge's PAW file, the first group was 0.29 eV (26.6%) off, and the first misses. 49 more measured values have no calculated one. A measured peak's assignment to a bonding is itself often inferred, and some were measured on another shell, as Ga's and Ge's 3d. As a test of the frozen core, HSE06's shifts between gas molecules were set against all-electron ΔSCF in PySCF: Hf 4f was, on average over 3 shifts, 0.29 eV (21%) too large. Each value is one atom's, in one small model, and atoms of one bonding differ by a few tenths of an eV in a glass. The core is frozen but for the hole."], "members": [{"member": "a vacancy of O (built at O190), 0.9 Å into the amorphous SiO₂ from interface 2: Hf260, 2.5 Å from the defect's centre, with bonds to five O", "note": "With the defect in charge 0, some of its carriers may lie in one of the stack's own traps, and not on the defect; Si282 lies 1.4 Å from its own site in the clean stack; 12 bonds beyond the defect's own atoms have formed or broken, so the changes include a rearrangement of the stack. "}, {"member": "a vacancy of O (built at O173), 0.1 Å into the amorphous SiO₂ from interface 2: Hf140, 1.9 Å from the defect's centre, with bonds to five O and one Si"}, {"member": "a vacancy of O (built at O249), 0.1 Å into the amorphous HfO₂ from interface 2: Hf230, 2.5 Å from the defect's centre, with bonds to six O", "note": "With the defect in charge 0, O163 lies 1.4 Å from its own site in the clean stack; 4 bonds beyond the defect's own atoms have formed or broken, so the changes include a rearrangement of the stack."}, {"member": "a vacancy of O (built at O183), 1.1 Å into the amorphous HfO₂ from interface 2: Hf285, 2.0 Å from the defect's centre, with bonds to six O and one Hf", "HSE06": -0.54, "r²SCAN": -0.53, "PBEsol": -0.41}, {"member": "a vacancy of O (built at O215), 1.6 Å into the amorphous HfO₂ from interface 2: Hf239, 2.5 Å from the defect's centre, with bonds to six O", "note": "With the defect in charge 0, the defect has rebonded, and left the site at which it was built; O286 lies 1.4 Å from its own site in the clean stack; O263 lies 1.3 Å from its own site in the clean stack.", "HSE06": -0.64, "r²SCAN": -0.63}, {"member": "a vacancy of O (built at O284), 2.7 Å into the amorphous HfO₂ from interface 2: Hf216, 2.1 Å from the defect's centre, with bonds to five O", "HSE06": -0.7, "r²SCAN": -0.66, "PBEsol": -0.54}, {"member": "a vacancy of O (built at O234), 3.5 Å into the amorphous HfO₂ from interface 2: Hf245, 2.0 Å from the defect's centre, with bonds to five O", "r²SCAN": -0.71, "PBEsol": -0.57}, {"member": "a vacancy of O (built at O270), 4.5 Å into the amorphous HfO₂ from interface 2: Hf174, 1.8 Å from the defect's centre, with bonds to four O and one Hf", "HSE06": -1.08, "r²SCAN": -1.0, "PBEsol": -0.78}]}, {"quantity": "the change that the defect makes in an atom's O 1s binding energy, in eV, with the defect in charge +2", "methods_and_checks": ["XPS binding energies by ΔSCF in VASP 6.6.1, with plane waves to 420 eV and PAW potentials, in the screened hybrid HSE06, the meta-GGA r²SCAN and the GGA PBEsol, each self-consistent. A binding energy is the total energy with one core electron taken from one atom, less the ground state's, with the atoms held. The valence electrons relax about the hole. The hole is spherical and has no spin, and the other core electrons are frozen, so there are no multiplets, spin–orbit splittings, satellites or widths. The structures were relaxed beforehand in our DFT code's HSE06. The runs have the one k-point (¼, ¼, ¼). The electron leaves the cell, and the hole's periodic images are removed by this study's own solution of Komsa and Pasquarello's model, with the layers' calculated optical permittivities. That leaves a lone hole at its nearest interface, with the thick layer on each side going on for ever, and with any layer of under 8.5 Å between them as it is. No layer has free carriers. The defect has the lowest form that a search found near its site, from starts that were built by rule or proposed by learned potentials. It's named as it was built, and its bonds show what it became. Only a few of the added and near atoms have a hole. Most near ones were picked for a bond to an added atom or for the largest change of their potential in our DFT code, so they aren't typical. Each charge has the spin that a search for lower electronic states found in our DFT code, and keeps it with the hole. Of the charges that stayed at the defect, those given are up to three that HSE06 has lowest as the Fermi level crosses the gap of Si, with the one at its top, and the neutral one of a bare O vacancy. None under −4 was tried, and those over +4 only for some impurities and added protons. The defect's own images are removed by that model too, with static permittivities, and its cell is lined up with the clean stack at the far atoms. Each binding energy is calculated as a difference from the same line in a gas, and put on an absolute scale by the measured O 1s at 539.9 eV in H₂O (as given in Huang, J. Chem. Theory Comput., 20, 7990, 2024). A shift uses no measured value. The valence edge of Si is its bulk's, at the layer's middle in the clean stack, in each functional's own bands, and a crystal's includes spin–orbit coupling. Its distance from this cell's last filled level is our DFT code's, with r²SCAN's for PBEsol. A measurement from the Fermi level is higher by that level's height over the edge. Against measurements, this study's HSE06 values (r²SCAN's at metals) were off on average by 0.32 eV (28.4%) in 55 shifts of atoms at interfaces or defects (with the right sign in 50 of the 51 of 0.3 eV or more), 0.33 eV (12.1%) in 16 shifts between layers (with the right sign in 16 of the 16 of 0.3 eV or more) and 0.42 eV (42% of a typical shift of 1 eV) in 38 lines counted from another element's or from a metal's Fermi level. Our marks are 25% with nine right signs in ten for each of the first two groups, and 0.5 eV for the third. By those, the first misses. Without GeO₂'s values, whose miss led us to change Ge's PAW file, the first group was 0.29 eV (26.6%) off, and the first misses. 49 more measured values have no calculated one. A measured peak's assignment to a bonding is itself often inferred, and some were measured on another shell, as Ga's and Ge's 3d. Of the shifts in the first two groups, O's 12 were 0.50 eV (32.1%) off. As a test of the frozen core, HSE06's shifts between gas molecules were set against all-electron ΔSCF in PySCF: O 1s was, on average over 15 shifts, 0.02 eV (1%) off. Each value is one atom's, in one small model, and atoms of one bonding differ by a few tenths of an eV in a glass. The core is frozen but for the hole."], "members": [{"member": "a vacancy of O (built at O139), 0.5 Å into the amorphous SiO₂ from interface 2: O164, 4.7 Å from the defect's centre, with bonds to two Hf and one Si", "note": "With the defect in charge +2, the defect has rebonded, and left the site at which it was built; 5 bonds beyond the defect's own atoms have formed or broken, so the changes include a rearrangement of the stack. Going by the potential at this atom in our DFT code's HSE06, a cell of twice the area would add +0.12 eV to its line.", "HSE06": 1.49, "r²SCAN": 1.44}, {"member": "a vacancy of O (built at O139), 0.5 Å into the amorphous SiO₂ from interface 2: O252, 1.9 Å from the defect's centre, with bonds to two Hf and one Si", "note": "With the defect in charge +2, the defect has rebonded, and left the site at which it was built; 5 bonds beyond the defect's own atoms have formed or broken, so the changes include a rearrangement of the stack.", "HSE06": 1.33, "r²SCAN": 1.3}, {"member": "a vacancy of O (built at O173), 0.1 Å into the amorphous SiO₂ from interface 2: O183, 4.6 Å from the defect's centre, with bonds to three Hf and one Si", "note": "With the defect in charge +2, 8 bonds beyond the defect's own atoms have formed or broken, so the changes include a rearrangement of the stack."}, {"member": "a vacancy of O (built at O183), 1.1 Å into the amorphous HfO₂ from interface 2: O234, 2.2 Å from the defect's centre, with bonds to three Hf", "note": "With the defect in charge +2, 4 bonds beyond the defect's own atoms have formed or broken, so the changes include a rearrangement of the stack.", "PBEsol": 0.8}, {"member": "a vacancy of O (built at O215), 1.6 Å into the amorphous HfO₂ from interface 2: O263, 1.5 Å from the defect's centre, with bonds to three Hf", "note": "With the defect in charge +2, the defect has rebonded, and left the site at which it was built; O273 lies 1.4 Å from its own site in the clean stack; O263 lies 1.8 Å from its own site in the clean stack; 7 bonds beyond the defect's own atoms have formed or broken, so the changes include a rearrangement of the stack.", "HSE06": 0.58, "r²SCAN": 0.55, "PBEsol": 0.56}, {"member": "a vacancy of O (built at O215), 1.6 Å into the amorphous HfO₂ from interface 2: O273, 1.1 Å from the defect's centre, with bonds to four Hf", "note": "With the defect in charge +2, the defect has rebonded, and left the site at which it was built; O273 lies 1.4 Å from its own site in the clean stack; O263 lies 1.8 Å from its own site in the clean stack; 7 bonds beyond the defect's own atoms have formed or broken, so the changes include a rearrangement of the stack.", "HSE06": 0.95, "r²SCAN": 0.9, "PBEsol": 0.89}, {"member": "a vacancy of O (built at O215), 1.6 Å into the amorphous HfO₂ from interface 2: O286, 3.0 Å from the defect's centre, with bonds to three Hf", "note": "With the defect in charge +2, the defect has rebonded, and left the site at which it was built; O273 lies 1.4 Å from its own site in the clean stack; O263 lies 1.8 Å from its own site in the clean stack; 7 bonds beyond the defect's own atoms have formed or broken, so the changes include a rearrangement of the stack.", "HSE06": 0.2, "r²SCAN": 0.2}, {"member": "a vacancy of O (built at O284), 2.7 Å into the amorphous HfO₂ from interface 2: O234, 2.3 Å from the defect's centre, with bonds to three Hf", "HSE06": 0.83, "r²SCAN": 0.77}, {"member": "a vacancy of O (built at O234), 3.5 Å into the amorphous HfO₂ from interface 2: O218, 0.3 Å from the defect's centre, with bonds to three Hf", "note": "With the defect in charge +2, the defect has rebonded, and left the site at which it was built; O218 lies 2.7 Å from its own site in the clean stack; O218 has moved onto the site of O234.", "HSE06": 1.1, "r²SCAN": 1.05}, {"member": "a vacancy of O (built at O234), 3.5 Å into the amorphous HfO₂ from interface 2: O238, 2.6 Å from the defect's centre, with bonds to three Hf", "note": "With the defect in charge +2, the defect has rebonded, and left the site at which it was built; O218 lies 2.7 Å from its own site in the clean stack; O218 has moved onto the site of O234.", "HSE06": 0.24, "PBEsol": 0.17}, {"member": "a vacancy of O (built at O270), 4.5 Å into the amorphous HfO₂ from interface 2: O125, 2.0 Å from the defect's centre, with bonds to two Hf", "note": "With the defect in charge +2, 6 bonds beyond the defect's own atoms have formed or broken, so the changes include a rearrangement of the stack.", "HSE06": -0.6}, {"member": "a vacancy of O (built at O270), 4.5 Å into the amorphous HfO₂ from interface 2: O261, 1.8 Å from the defect's centre, with bonds to three Hf", "note": "With the defect in charge +2, 6 bonds beyond the defect's own atoms have formed or broken, so the changes include a rearrangement of the stack.", "PBEsol": 0.2}, {"member": "a vacancy of O (built at O270), 4.5 Å into the amorphous HfO₂ from interface 2: O273, 4.2 Å from the defect's centre, with bonds to four Hf", "note": "With the defect in charge +2, 6 bonds beyond the defect's own atoms have formed or broken, so the changes include a rearrangement of the stack."}]}, {"quantity": "the change that the defect makes in an atom's Hf 4f binding energy, in eV, with the defect in charge +2", "methods_and_checks": ["XPS binding energies by ΔSCF in VASP 6.6.1, with plane waves to 420 eV and PAW potentials, in the screened hybrid HSE06, the meta-GGA r²SCAN and the GGA PBEsol, each self-consistent. A binding energy is the total energy with one core electron taken from one atom, less the ground state's, with the atoms held. The valence electrons relax about the hole. The hole is spherical and has no spin, and the other core electrons are frozen, so there are no multiplets, spin–orbit splittings, satellites or widths. The structures were relaxed beforehand in our DFT code's HSE06. The runs have the one k-point (¼, ¼, ¼). The electron leaves the cell, and the hole's periodic images are removed by this study's own solution of Komsa and Pasquarello's model, with the layers' calculated optical permittivities. That leaves a lone hole at its nearest interface, with the thick layer on each side going on for ever, and with any layer of under 8.5 Å between them as it is. No layer has free carriers. The defect has the lowest form that a search found near its site, from starts that were built by rule or proposed by learned potentials. It's named as it was built, and its bonds show what it became. Only a few of the added and near atoms have a hole. Most near ones were picked for a bond to an added atom or for the largest change of their potential in our DFT code, so they aren't typical. Each charge has the spin that a search for lower electronic states found in our DFT code, and keeps it with the hole. Of the charges that stayed at the defect, those given are up to three that HSE06 has lowest as the Fermi level crosses the gap of Si, with the one at its top, and the neutral one of a bare O vacancy. None under −4 was tried, and those over +4 only for some impurities and added protons. The defect's own images are removed by that model too, with static permittivities, and its cell is lined up with the clean stack at the far atoms. Each binding energy is calculated as a difference from the same line in a gas. A shift uses no measured value. The valence edge of Si is its bulk's, at the layer's middle in the clean stack, in each functional's own bands, and a crystal's includes spin–orbit coupling. Its distance from this cell's last filled level is our DFT code's, with r²SCAN's for PBEsol. A measurement from the Fermi level is higher by that level's height over the edge. Against measurements, this study's HSE06 values (r²SCAN's at metals) were off on average by 0.32 eV (28.4%) in 55 shifts of atoms at interfaces or defects (with the right sign in 50 of the 51 of 0.3 eV or more), 0.33 eV (12.1%) in 16 shifts between layers (with the right sign in 16 of the 16 of 0.3 eV or more) and 0.42 eV (42% of a typical shift of 1 eV) in 38 lines counted from another element's or from a metal's Fermi level. Our marks are 25% with nine right signs in ten for each of the first two groups, and 0.5 eV for the third. By those, the first misses. Without GeO₂'s values, whose miss led us to change Ge's PAW file, the first group was 0.29 eV (26.6%) off, and the first misses. 49 more measured values have no calculated one. A measured peak's assignment to a bonding is itself often inferred, and some were measured on another shell, as Ga's and Ge's 3d. As a test of the frozen core, HSE06's shifts between gas molecules were set against all-electron ΔSCF in PySCF: Hf 4f was, on average over 3 shifts, 0.29 eV (21%) too large. Each value is one atom's, in one small model, and atoms of one bonding differ by a few tenths of an eV in a glass. The core is frozen but for the hole."], "members": [{"member": "a vacancy of O (built at O249), 0.1 Å into the amorphous HfO₂ from interface 2: Hf230, 2.2 Å from the defect's centre, with bonds to six O", "note": "With the defect in charge +2, a neighbouring O has moved into the vacant site; O158 has moved onto the site of O249; 6 bonds beyond the defect's own atoms have formed or broken, so the changes include a rearrangement of the stack.", "HSE06": 0.41, "r²SCAN": 0.36}, {"member": "a vacancy of O (built at O183), 1.1 Å into the amorphous HfO₂ from interface 2: Hf285, 2.4 Å from the defect's centre, with bonds to six O", "note": "With the defect in charge +2, 4 bonds beyond the defect's own atoms have formed or broken, so the changes include a rearrangement of the stack.", "HSE06": 0.58, "r²SCAN": 0.53, "PBEsol": 0.54}, {"member": "a vacancy of O (built at O215), 1.6 Å into the amorphous HfO₂ from interface 2: Hf239, 2.5 Å from the defect's centre, with bonds to six O", "note": "With the defect in charge +2, the defect has rebonded, and left the site at which it was built; O273 lies 1.4 Å from its own site in the clean stack; O263 lies 1.8 Å from its own site in the clean stack; 7 bonds beyond the defect's own atoms have formed or broken, so the changes include a rearrangement of the stack.", "HSE06": -0.01, "r²SCAN": 0.0, "PBEsol": 0.02}, {"member": "a vacancy of O (built at O234), 3.5 Å into the amorphous HfO₂ from interface 2: Hf245, 2.3 Å from the defect's centre, with bonds to seven O", "note": "With the defect in charge +2, the defect has rebonded, and left the site at which it was built; O218 lies 2.7 Å from its own site in the clean stack; O218 has moved onto the site of O234.", "HSE06": 1.07, "r²SCAN": 1.03}, {"member": "a vacancy of O (built at O270), 4.5 Å into the amorphous HfO₂ from interface 2: Hf174, 2.5 Å from the defect's centre, with bonds to seven O", "note": "With the defect in charge +2, 6 bonds beyond the defect's own atoms have formed or broken, so the changes include a rearrangement of the stack.", "r²SCAN": -0.2}]}]}